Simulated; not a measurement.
{"formula": "ZnHf(SO4)3", "space_group": "R3c", "property": "spin–orbit splittings at the band edges", "method": {"name": "r²SCAN with spin–orbit coupling", "program": "dft", "known_error": "In our tests on 11 semiconductors with no atom heavier than tellurium, r²SCAN's split-off energies were typically 5% under the measured ones (in Carrier and Wei, arXiv:cond-mat/0403409), while its gaps are usually too narrow, and its spin splittings have had only one test against measurement (Sakano et al., arXiv:1205.3005)."}, "notes": ["The bands, and so the gap, were made self-consistent with spin–orbit coupling, with no atom moved.", "The remaining notes are on the crystal's structure and ground state.", "The gap in r²SCAN is typically 20 to 30% too narrow, by our tests."], "structure": {"cell": {"a": 8.683, "c": 22.781}, "sites": [["Zn", "6a", 0, 0, 0.0016], ["Hf", "6a", 0, 0, 0.2086], ["S", "18b", 0.0095, 0.2933, 0.1023], ["O", "18b", 0.0334, 0.2084, 0.7596], ["O", "18b", 0.0443, 0.2155, 0.0513], ["O", "18b", 0.1573, 0.4615, 0.8216], ["O", "18b", 0.1545, 0.47, 0.1139]], "relaxed_in": "r²SCAN", "starting_structure": "a calculated one from the Materials Project"}, "values": {"r²SCAN_gap_without_the_coupling_eV": 5.38, "r²SCAN_gap_with_the_coupling_eV": 5.32, "valence_top_at": "Γ", "conduction_bottom_at": "Γ", "valence_spin_splitting_meV": 4, "conduction_spin_splitting_meV": 0, "conduction_spin_splitting_coefficient_α_eV_Å": "under 0.05"}, "ground_state": {"method": "r²SCAN", "program": "dft", "energy_above_hull_meV_per_atom": 0, "magnetic_order": "none"}, "notes_on_the_results": {"notes": ["Without the coupling, neither edge is a threefold level that lies clear of the other bands, so no split-off energy is given.", "Spins at the valence edge: the band's two branches lie 3.9 meV apart. The edge lies 0.073 Å⁻¹ from Γ, where time reversal makes them meet, and under 1 meV higher than the band there. At Γ the level is fourfold, or nearly, so no one linear coefficient describes it.", "Spins at the conduction edge: the band's two branches lie within 1 meV of each other. Near Γ they have no splitting that is linear in k, or one with a coefficient under 0.05 eV Å. The fit gives about 0.020, which is too small to be resolved here."]}, "run_times": {"this_property": ["r²SCAN+SOC single point with band energies (34 atoms, 25 k-points, with a search for the band edges over many further k-points): 2.3 min on 16 vCPUs (AMD EPYC)."]}}